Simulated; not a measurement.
{"formula": "SnS2", "space_group": "P-3m1", "property": "the elastic constants, and the bulk, shear and Young's moduli", "method": {"name": "small strains, starting from the crystal as relaxed in PBE+D3", "program": "our DFT code", "run_in": "PBE+D3", "as_run": ["Our DFT code strained the relaxed crystal, in PBE+D3."], "by_quantity": ["bulk modulus: PBE+D3, Hill's mean"], "in_general": "The cell is strained slightly along each independent direction, its atoms are relaxed, and the elastic constants are read from the stresses, in the ground state's own method and magnetic order. The moduli are Hill's means for a dense polycrystal at 0 K. They say how a perfect crystal gives at first, and nothing of when it yields or breaks. Our DFT code, VASP or ABINIT gives the forces and stresses, and our own scripts fit the constants to them. Outside our DFT code they also relax the atoms, and they correct VASP's stress for its cutoff."}, "notes": ["Our DFT code strained the relaxed crystal, in PBE+D3."], "caution": "Some of these results are doubtful; see the notes after them.", "structure": {"cell": {"a": 3.669, "c": 5.806}, "sites": [["Sn", "1a", 0, 0, 0], ["S", "2d", "1/3", "2/3", 0.2546]], "relaxed_in": "PBE+D3", "starting_structure": "a measured one from the Crystallography Open Database"}, "values": {"bulk_modulus_in_GPa": 35, "shear_modulus_in_GPa": 23, "Young's_modulus_in_GPa": 57}, "notes_on_the_results": {"notes": ["Elastic constants in GPa (atoms relaxed under strains of about 1%, x along a and y in the plane of a and b): C₁₁ = 126, C₁₂ = 32.6, C₁₃ = 13.5, C₃₃ = 29.5, C₄₄ = 11.3, C₁₄ = −1.5.", "A polycrystal, by Hill's mean: bulk modulus 35.4 GPa, shear modulus 23.2 GPa, Young's modulus 57.1 GPa, Poisson's ratio 0.23. The crystal is so anisotropic that the mean is only a rough guide, since Reuss's and Voigt's bounds put the bulk modulus between 26.4 and 44.5 GPa and the shear modulus between 17.7 and 28.6 GPa."]}, "run_times": {"this_calculation": ["Our DFT code, PBE+D3 relaxation in a fixed cell for the elastic constants, 5 runs (3 atoms, 320 k-points): from 1 s (1 step) to 6 s (4 steps) on 4 vCPUs (AMD EPYC), summing to 20 s."]}}